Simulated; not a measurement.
{"formula": "TaNbMo2", "space_group": "P4/mmm", "property": "relaxed structure and formation energy", "method": {"name": "r²SCAN", "program": "dft", "known_error": "On alloys and other crystals with few anions or none in our tests, it missed measured formation enthalpies by 0.05 eV per atom and volumes by 1.5% on average. Its competing phases and elements may have used any of our builds. Put on one zero, their energies agreed within 0.13 meV per atom in nine of ten, but about one magnetic run in fifty ended in another state."}, "notes": ["A learned potential took the relaxation's first steps, and DFT finished it. No distortion of lower symmetry was looked for, except any that an order of spins or orbitals brings, so the crystal may be unstable against one.", "The values with spin–orbit coupling rest on a further run, with no atom moved. All the others leave it out.", "The hull is built from a list of measured and predicted phases of these elements, in the same method. Most of those were relaxed by a learned potential and then loosely by DFT, which in a few left the potential's cell as it was.", "In our tests the cohesive energies of 22 transition metals missed by 0.4 eV per atom on average, and a compound carries its elements' errors in proportion.", "The states at the Fermi level are averaged over about 0.1 eV.", "The formation energy is relative to bcc Ta, bcc Nb and bcc Mo."], "values": {"formation_energy_eV_per_atom": -0.164, "energy_above_hull_meV_per_atom": 2, "cohesive_energy_eV_per_atom": 6.58, "band_gap_eV": 0.0, "states_at_fermi_level_per_eV_per_atom": 0.55, "unenhanced_sommerfeld_coefficient_mJ_per_K2_per_mol_of_atoms": 1.3, "density_g_per_cm3": 11.61, "volume_Å3_per_atom": 16.65, "magnetic_order": "none", "formation_energy_with_spin_orbit_eV_per_atom": -0.168, "band_gap_with_spin_orbit_eV": 0.0, "states_at_fermi_level_with_spin_orbit_per_eV_per_atom": 0.54, "dimensions_of_bonding": 3, "is_polar": false, "nearest_neighbours_Å": {"Nb–Mo": 2.79, "Ta–Mo": 2.79}, "neighbours": {"Ta": "8 Mo at 2.79 Å, 2 Ta at 3.22 Å and 4 Nb at 3.22 Å", "Nb": "8 Mo at 2.79 Å, 2 Nb at 3.22 Å and 4 Ta at 3.22 Å", "Mo": "4 Ta at 2.79 Å, 4 Nb at 2.79 Å and 6 Mo at 3.22 Å"}, "lowest_mixture_of_other_formulas": [{"formula": "Ta2Nb3Mo4", "space_group": "P-3m1", "share_of_atoms": 0.482, "formation_energy_eV_per_atom": -0.156, "structure_is_by_analogy": true}, {"formula": "Ta2Mo3", "space_group": "I4/mmm", "share_of_atoms": 0.357, "formation_energy_eV_per_atom": -0.199, "structure_is_from": "Alexandria"}, {"formula": "Nb5Mo4", "space_group": "P-3m1", "share_of_atoms": 0.161, "formation_energy_eV_per_atom": -0.125, "structure_is_by_analogy": true}], "energy_above_that_mixture_meV_per_atom": 2}, "structure": {"cell": {"a": 4.551, "c": 3.216}, "sites": [["Ta", "1a", 0, 0, 0], ["Nb", "1c", 0.5, 0.5, 0], ["Mo", "2e", 0, 0.5, 0.5]], "relaxed_in": "r²SCAN", "before_relaxation": {"source": "a calculated one from the Alexandria database", "space_group": "P4/mmm", "cell": {"a": 4.575, "c": 3.221}, "sites": [["Ta", "1a", 0, 0, 0], ["Nb", "1c", 0.5, 0.5, 0], ["Mo", "2e", 0, 0.5, 0.5]]}}, "notes_on_the_results": {"notes": ["No lower state came from starting with parallel or opposed spins."]}, "run_times": {"relaxation_and_ground_state": ["The learned potential PET-MAD, first guess at the structure, which DFT may not use (4 atoms): 15 s on 4 vCPUs (AMD EPYC).", "r²SCAN single point, 11 runs: from 5 s (4 atoms, 448 k-points, light settings) to 16 s (8 atoms, 224 k-points, spin-polarised, light settings) on 4 vCPUs (AMD EPYC), summing to 1.8 min.", "r²SCAN relaxation (4 atoms, 512 k-points, 5 steps): 9 s on 4 vCPUs (AMD EPYC).", "r²SCAN relaxation (4 atoms, 3,146 k-points, 5 steps): 11 s on 16 vCPUs (AMD EPYC).", "r²SCAN single point with band energies (4 atoms, 648 k-points, bands at 273 k-points): 9 s on 4 vCPUs (AMD EPYC).", "r²SCAN single point with density of states (4 atoms, 2,662 k-points): 20 s on 4 vCPUs (AMD EPYC).", "r²SCAN+SOC single point with density of states (4 atoms, 2,662 k-points): 17 s on 16 vCPUs (AMD EPYC).", "Together these used 18 vCPU-minutes."]}}